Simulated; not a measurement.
{"formula": "La8NiSn2", "space_group": "C2/m", "property": "relaxed structure and formation energy", "method": {"name": "r²SCAN", "program": "dft", "known_error": "On alloys and other crystals with few anions or none in our tests, it missed measured formation enthalpies by 0.05 eV per atom and volumes by 1.5% on average. Its competing phases and elements may have used any of our builds. Put on one zero, their energies agreed within 0.13 meV per atom in nine of ten, but about one magnetic run in fifty ended in another state."}, "notes": ["A learned potential took the relaxation's first steps, and DFT finished it. No distortion of lower symmetry was looked for, except any that an order of spins or orbitals brings, so the crystal may be unstable against one.", "The values with spin–orbit coupling rest on a further run, with no atom moved. All the others leave it out.", "The hull is built from a list of measured and predicted phases of these elements, in the same method. Most of those were relaxed by a learned potential and then loosely by DFT, which in a few left the potential's cell as it was.", "In our tests the cohesive energies of 22 transition metals missed by 0.4 eV per atom on average, and a compound carries its elements' errors in proportion.", "The states at the Fermi level are averaged over about 0.1 eV.", "A label such as La1 counts that element's sites, in the structure's order.", "The formation energy is relative to double hcp La, ferromagnetic fcc Ni and grey Sn.", "Our list of phases has no other structure of this formula, so none was compared.", "r²SCAN puts grey tin, the reference for Sn, about 0.1 eV per atom too far below white tin, the metal (against the real difference in Mehl et al., arXiv:2010.07168). So a metal's formation energy can be about 0.1 eV too high for each Sn atom, as our fit to measured intermetallics also finds, with a wide scatter. That changes its energy above the hull only where elemental Sn is a competing phase."], "structure": {"cell": {"a": 19.137, "b": 5.546, "c": 6.842, "beta": 108.97}, "sites": [["La", "4i", 0.0853, 0, 0.7647], ["La", "4i", 0.1473, 0, 0.3439], ["La", "4i", 0.2796, 0, 0.8363], ["La", "4i", 0.4961, 0, 0.7777], ["Ni", "2a", 0, 0, 0], ["Sn", "4i", 0.3327, 0, 0.3616]], "relaxed_in": "r²SCAN", "before_relaxation": {"source": "a calculated one from the Alexandria database", "space_group": "C2/m", "cell": {"a": 19.214, "b": 5.523, "c": 6.901, "beta": 109.93}, "sites": [["La", "4i", 0.0867, 0, 0.7546], ["La", "4i", 0.1464, 0, 0.3378], ["La", "4i", 0.2824, 0, 0.8494], ["La", "4i", 0.4953, 0, 0.774], ["Ni", "2a", 0, 0, 0], ["Sn", "4i", 0.3307, 0, 0.3672]]}}, "values": {"formation_energy_eV_per_atom": -0.435, "energy_above_hull_meV_per_atom": 34, "cohesive_energy_eV_per_atom": 4.31, "band_gap_eV": 0.0, "states_at_fermi_level_per_eV_per_atom": 0.84, "unenhanced_sommerfeld_coefficient_mJ_per_K2_per_mol_of_atoms": 1.98, "density_g_per_cm3": 6.81, "volume_Å3_per_atom": 31.21, "magnetic_order": "none", "formation_energy_with_spin_orbit_eV_per_atom": -0.435, "band_gap_with_spin_orbit_eV": 0.0, "states_at_fermi_level_with_spin_orbit_per_eV_per_atom": 0.84, "dimensions_of_bonding": 3, "is_polar": false, "nearest_neighbours_Å": {"La–Ni": 2.64, "La–La": 3.0, "La–Sn": 3.38}, "neighbours": {"La1": "1 Ni at 2.64 Å, 9 La at 3.27 to 4.27 Å and 2 Sn at 3.43 Å", "La2": "1 Ni at 3.03 Å, 3 Sn (2 at 3.38 and 1 at 3.51 Å) and 7 La at 3.45 to 3.80 Å", "La3": "4 Sn (1 at 3.40, 2 at 3.50 and 1 at 3.71 Å) and 10 La at 3.49 to 4.29 Å", "La4": "8 La (3 at 3.00 to 3.27 and 5 at 3.80 to 4.29 Å), 2 Ni at 3.15 Å and 2 Sn at 3.48 and 3.70 Å", "Ni": "8 La (2 at 2.64, 2 at 3.03 and 4 at 3.15 Å, the nearest two 180° apart)", "Sn": "11 La at 3.38 to 3.71 Å"}, "lowest_mixture_of_other_formulas": [{"formula": "La5NiSn2", "space_group": "Pbam", "share_of_atoms": 0.727, "formation_energy_eV_per_atom": -0.645, "structure_is_by_analogy": true}, {"formula": "La", "share_of_atoms": 0.273}], "energy_above_that_mixture_meV_per_atom": 34}, "notes_on_the_results": {"notes": ["No lower state came from starting with parallel or opposed spins."]}, "run_times": {"relaxation_and_ground_state": ["The learned potential PET-OMat, first guess at the structure, which DFT may not use (11 atoms): 9 s on 4 vCPUs (AMD EPYC).", "r²SCAN single point, 4 runs (11 atoms): from 24 s (120 k-points, light settings) to 66 s (36 k-points, spin-polarised) on 4 vCPUs, summing to 2.5 min.", "r²SCAN single point, 9 runs: from 17 s (11 atoms, 120 k-points, spin-polarised, light settings) to 74 s (22 atoms, 60 k-points, spin-polarised, light settings) on 16 vCPUs, summing to 4.8 min.", "r²SCAN relaxation (11 atoms, 120 k-points, 7 steps): 27 s on 16 vCPUs (AMD EPYC).", "r²SCAN single point with band energies (11 atoms, 144 k-points, bands at 204 k-points): 28 s on 16 vCPUs (AMD EPYC).", "r²SCAN single point with density of states (11 atoms, 64 k-points, 512-point k-mesh for the density of states): 21 s on 16 vCPUs (AMD EPYC).", "r²SCAN+SOC single point with density of states (11 atoms, 64 k-points, 512-point k-mesh for the density of states): 76 s on 16 vCPUs (AMD EPYC).", "Together these used 2.1 vCPU-hours."]}}